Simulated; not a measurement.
{"material": "amorphous As₄₅Te₅₅", "nominal_atomic_percent": {"As": 45.0, "Te": 55.0}, "how_its_cells_were_made": "A learned potential (a NEP) cooled 6 melts of about 100 atoms (starting temperature 1200 K) at 0.7 K/ps, under 0.3 GPa, and another, PET-MAD, annealed them. VASP, in r²SCAN+rVV10 without spin, then relaxed each glass's atoms and volume at 0 K. The melts were cooled under a load, which was chosen to bring six trial glasses near their measured densities. So fast a quench leaves more disorder than a real glass has, and the composition may really crystallise or unmix.", "cell": "Number 5 of 6. One cell's values scatter about the glass's.", "atoms_in_the_cell": {"As": 44, "Te": 54}, "structure": {"method": "A learned potential's quench, last relaxed in r²SCAN+rVV10 by our DFT code.", "cubic_cell_side_angstrom": 14.677, "positions_angstrom": {"As": [[7.23, 6.55, 0.76], [5.7, 14.57, 8.18], [12.64, 3.69, 1.33], [7.66, 2.28, 5.35], [4.54, 1.72, 10.74], [10.5, 4.21, 3.66], [0.11, 3.81, 5.71], [9.61, 0.24, 2.15], [7.12, 8.72, 14.17], [1.05, 0.17, 11.0], [12.33, 11.83, 7.09], [0.82, 10.37, 8.1], [2.9, 10.64, 3.55], [10.53, 9.97, 4.01], [1.71, 7.94, 1.36], [3.8, 2.71, 4.91], [8.1, 3.61, 9.43], [1.37, 2.25, 0.06], [0.78, 2.87, 7.96], [6.13, 7.57, 10.09], [13.98, 10.52, 2.67], [8.97, 4.4, 5.64], [7.32, 12.28, 0.57], [0.41, 14.26, 13.33], [7.92, 2.53, 12.85], [8.5, 4.68, 11.61], [8.67, 10.19, 0.72], [5.13, 6.68, 2.11], [4.95, 13.98, 11.43], [10.64, 10.63, 8.49], [13.82, 3.13, 13.85], [10.05, 10.37, 13.34], [12.32, 9.72, 14.14], [13.41, 12.81, 10.14], [1.34, 13.71, 1.97], [9.06, 8.16, 12.72], [7.12, 5.54, 4.38], [8.06, 9.93, 3.51], [7.5, 9.48, 5.97], [13.37, 0.6, 10.44], [10.33, 4.26, 8.51], [3.99, 8.09, 0.41], [14.1, 12.14, 12.45], [11.29, 7.72, 0.5]], "Te": [[5.04, 9.97, 1.9], [13.61, 1.02, 7.83], [3.32, 13.05, 13.27], [11.79, 6.45, 12.84], [7.43, 12.54, 3.26], [9.34, 13.84, 14.46], [10.84, 12.47, 10.41], [11.93, 3.94, 10.56], [4.01, 12.86, 9.25], [1.97, 8.18, 3.95], [13.75, 9.84, 6.18], [11.69, 2.1, 4.74], [0.98, 10.37, 0.66], [1.77, 11.2, 11.62], [2.08, 2.55, 11.3], [3.84, 13.48, 2.68], [12.12, 6.44, 4.27], [2.78, 8.73, 7.4], [2.52, 4.93, 5.55], [9.11, 6.58, 8.77], [14.52, 4.9, 9.52], [10.65, 12.32, 5.13], [7.79, 13.16, 7.4], [12.14, 11.71, 1.21], [3.91, 10.92, 5.98], [5.26, 2.64, 13.08], [4.76, 0.47, 0.56], [11.83, 8.41, 9.36], [4.37, 9.13, 11.29], [6.17, 5.83, 12.04], [9.09, 0.89, 7.16], [2.49, 0.72, 6.14], [14.52, 6.48, 13.37], [12.65, 0.72, 13.67], [0.28, 12.54, 4.08], [7.06, 11.66, 11.67], [5.0, 14.29, 5.67], [2.2, 4.69, 0.58], [6.04, 7.34, 5.96], [2.77, 5.77, 8.9], [8.33, 1.23, 10.62], [10.4, 3.92, 14.63], [2.78, 6.86, 11.5], [8.67, 2.68, 1.81], [4.68, 4.05, 1.71], [8.1, 9.39, 10.55], [8.77, 6.97, 2.89], [14.41, 9.11, 10.2], [12.23, 0.82, 2.28], [13.54, 5.85, 6.78], [13.43, 6.43, 1.54], [0.9, 1.55, 2.59], [9.89, 8.41, 6.1], [5.65, 3.4, 6.69]]}}, "density": {"method": "The volume that VASP's r²SCAN+rVV10 gave after the learned potential's quench.", "known_error": "It was about 4% under the measured density in 32 chalcogenide glasses and films.", "g_per_cm3": 5.35}, "thermal_conductivity": {"method": "Calculated by the harmonic theory of Allen and Feldman, in r²SCAN+rVV10 without spin, by our plane-wave PAW DFT code. That relaxed the cell's atoms again at its volume, to 0.003 eV/Å, and found its force constants by perturbation theory, at 300 eV and Γ. They were interpolated to 4×4×4 wavevectors. The long-ranged forces of the Born charges are left out in this cell, where the filled and empty levels at that k-point, which may be a defect's, lie within 0.5 eV, and the levels there are smeared by 0.05 eV. A mode's diffusivity sums its couplings to the others by the heat flux, and we gave that sum's delta function a Gaussian's standard deviation of 0.31 meV, which is four spacings of the lower half of the modes. The modes have Bose–Einstein statistics, and the structure is frozen at every temperature. Anharmonicity, the long free paths of sound waves, any electrons' heat and a film's interfaces are left out.", "known_error": "It usually reads low, and it failed its check on changes. For about 35 chalcogenide glasses and films at room temperature, it gave a median of about 0.75 of the measured value, and 0.6 to 1.15 for eight in ten. Most bulk selenides read about 0.7, as did Ge₂Sb₂Te₅, the best-measured film, while one laboratory's films and two Te-rich glasses mostly read high. It followed the changes among bulk Ge–Ga–Se glasses, but among like tellurides it did worse than assuming none. Other temperatures are unchecked, and many such glasses soften or crystallise below 600 K.", "cautions": ["Some of these results are doubtful; see the notes after them."], "at_300_k_w_per_m_k": 0.147, "along_x_y_and_z_at_300_k_w_per_m_k": [0.153, 0.133, 0.157], "by_temperature_w_per_m_k": {"100 K": 0.138, "150 K": 0.144, "200 K": 0.146, "250 K": 0.147, "300 K": 0.147, "400 K": 0.148, "500 K": 0.148, "600 K": 0.149}, "notes_on_the_results": {"cautions": ["In this cell, some interpolated modes away from Γ are imaginary, and are left out.", "In this cell, halving or doubling the Gaussian changes the value at 100 K by 10%."]}}, "run_times": ["r²SCAN+rVV10 relaxation, perturbation theory and Allen–Feldman sums in our DFT code (98 atoms): 979 s on 16 vCPUs (AMD EPYC)."]}